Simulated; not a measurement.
{"formula": "C7H7CeN2O8", "space_group": "P-1", "property": "band gap", "method": {"name": "HSE06, without phonons or spin–orbit coupling", "program": "dft", "known_error": "We have no test on such magnets, and in our tests on 44 magnetic insulators of 3d metals HSE06 missed the measured gap by 0.7 eV on average."}, "notes": ["The least direct gap is taken within one spin.", "Coordinates of k are in the reciprocal axes of the conventional cell.", "The remaining notes are on the crystal's structure and ground state.", "r²SCAN leaves the 4f electron of trivalent Ce at the Fermi level, which can make an insulator a metal. A partly filled 4f shell has several states in r²SCAN, and a calculation can end in one that is up to 0.1 eV per atom above the lowest.", "r²SCAN+rVV10 can choose the wrong magnetic order, or give one to a crystal that really has none."], "caution": "The crystal's structure or ground state is in some doubt; see the notes after the results.", "structure": {"cell": {"a": 7.821, "b": 8.589, "c": 8.662, "alpha": 115.48, "beta": 100.12, "gamma": 97.42}, "sites": [["Ce", "2i", 0.1641, 0.4202, 0.1755], ["C", "2i", 0.0719, 0.9953, 0.0715], ["C", "2i", 0.1096, 0.345, 0.7503], ["C", "2i", 0.2272, 0.221, 0.7462], ["C", "2i", 0.243, 0.0892, 0.5887], ["C", "2i", 0.4185, 0.1305, 0.9023], ["C", "2i", 0.4337, -0.0024, 0.7445], ["C", "2i", 0.4404, 0.5251, 0.5652], ["O", "2i", 0.0089, 0.3251, 0.6116], ["O", "2i", 0.0554, 0.8504, 0.0775], ["O", "2i", 0.0791, 0.7054, 0.7162], ["O", "2i", 0.1135, 0.467, 0.9026], ["O", "2i", 0.1927, 0.1318, 0.1708], ["O", "2i", 0.2832, 0.5268, 0.5019], ["O", "2i", 0.2978, 0.7279, 0.2512], ["O", "2i", 0.4922, 0.4392, 0.2784], ["N", "2i", 0.3121, 0.2395, 0.9037], ["N", "2i", 0.3441, 0.9756, 0.5881], ["H", "2i", 0.0236, 0.7184, 0.6135], ["H", "2i", 0.1608, 0.6315, 0.667], ["H", "2i", 0.1722, 0.0745, 0.4617], ["H", "2i", 0.226, 0.7768, 0.1864], ["H", "2i", 0.3233, 0.8156, 0.3794], ["H", "2i", 0.4931, 0.1509, 0.0299], ["H", "2i", 0.4782, 0.0902, 0.2554]], "relaxed_in": "r²SCAN+rVV10", "starting_structure": "a measured one from the Crystallography Open Database"}, "values": {"band_gap_eV": 2.23, "gap_type": "between opposite spins", "valence_top_at": "Γ", "conduction_bottom_at": "zone-boundary point k = (0, 0.5, −0.5)", "least_direct_gap_eV": 2.26, "least_direct_gap_at": "Γ"}, "ground_state": {"method": "r²SCAN+rVV10", "program": "dft", "energy_above_hull_meV_per_atom": 148, "band_gap_eV": 0.35, "magnetic_order": "ferromagnetic", "kind_of_order_is_decided_in_this_method": false}, "notes_on_the_results": {"notes": ["The valence top is in the majority spin, and the conduction bottom in the other.", "The remaining notes are on the crystal's structure and ground state.", "Its volume ends 5% smaller than in the measured structure from which it began. The calculation leaves out thermal and zero-point expansion.", "The magnetic order is undecided, since the lowest states are too close to rank with confidence.", "The magnetic order is in doubt, since the runs that ranked the orders may have filled the orbitals differently."]}, "run_times": {"this_property": ["HSE06 single point with band energies (50 atoms, 18 k-points, bands at 6 k-points, spin-polarised): 23 min on 32 vCPUs (AMD EPYC)."]}}